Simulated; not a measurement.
{"formula": "LiEu2IrO6", "space_group": "P2_1/c", "property": "electric field gradients and quadrupole couplings", "method": {"name": "r²SCAN", "program": "dft", "known_error": "These runs use the DFT code's usual PAW data, as the ground state did."}, "notes": ["The gradients are for atoms at rest. Vzz is the tensor's principal value of largest size. A coupling is the size of eQVzz/h, for the isotope's tabulated quadrupole moment Q (Stone, IAEA, INDC(NDS)-0833, 2021). A site's number counts its element's sites in the structure's order.", "Spin–orbit coupling is left out, which can move the gradients at and beside Eu and Ir. In our tests it moved some heavy elements' by next to nothing, and Bi's in Bi₂Se₃ by over half.", "The gradients are those of the magnetic state, whose order, uneven filling of the orbitals or slight distortion can give a site a gradient or an asymmetry that the structure's symmetry forbids. Where it makes a site's atoms differ, the largest is given. An NQR line leaves out the hyperfine field of that order, which would split it.", "The gradient at Ir depends on how its open d shell is filled, which spin–orbit coupling, left out here, can change. In our tests on four salts of Fe with nearly degenerate d orbitals, the splittings were mostly 1.6 to 3 times too large.", "The remaining notes are on the crystal's structure and ground state.", "r²SCAN can make the volume of a compound of divalent Eu 5% too small. It also binds trivalent Eu too weakly, by about 0.6 eV for each Eu atom beyond its usual error, in our test against measurement.", "The magnetic orders were compared without spin–orbit coupling, which is strong on Ir, and can change which is lowest.", "r²SCAN can give a metal moments that are too large, or that the real one lacks, and can choose the wrong order."], "caution": "Some of these results are doubtful; see the notes after them.", "values": {"sites": {"Li": {"Vzz_1e21_V_per_m2": -0.06, "asymmetry": 0.37, "isotope": "7Li", "quadrupole_coupling_size_MHz": 0.059, "highest_NQR_line_MHz": 0.03}, "Eu": {"Vzz_1e21_V_per_m2": null}, "Ir": {"Vzz_1e21_V_per_m2": 3.52, "asymmetry": 0.59, "Vzz_axis": "towards a neighbouring O", "isotope": "191Ir", "quadrupole_coupling_size_MHz": 69.4, "highest_NQR_line_MHz": 36.7}, "O1": {"Vzz_1e21_V_per_m2": 6.84, "asymmetry": 0.4, "isotope": "17O", "quadrupole_coupling_size_MHz": 4.23, "highest_NQR_line_MHz": 1.23}, "O2": {"Vzz_1e21_V_per_m2": 7.35, "asymmetry": 0.39, "isotope": "17O", "quadrupole_coupling_size_MHz": 4.55, "highest_NQR_line_MHz": 1.33}, "O3": {"Vzz_1e21_V_per_m2": 6.45, "asymmetry": 0.17, "isotope": "17O", "quadrupole_coupling_size_MHz": 3.99, "highest_NQR_line_MHz": 1.19}}}, "structure": {"cell": {"a": 5.421, "b": 5.679, "c": 9.337, "beta": 125}, "sites": [["Li", "2a", 0, 0, 0], ["Eu", "4e", 0.2361, 0.0618, 0.748], ["Ir", "2d", 0.5, 0, 0.5], ["O", "4e", 0.1583, 0.1848, 0.4557], ["O", "4e", 0.2704, 0.7095, 0.4518], ["O", "4e", 0.3463, 0.0263, 0.2557]], "relaxed_in": "r²SCAN", "starting_structure": "a measured one from the Crystallography Open Database"}, "ground_state": {"method": "r²SCAN", "program": "dft", "energy_above_hull_meV_per_atom": 0, "magnetic_order": "ferrimagnetic"}, "notes_on_the_results": {"notes": ["In 10²¹ V/m², Vzz comes out as −10.9 (asymmetry 0.45) at Eu. That isn't given as a value, since the f shell isn't half full, and this calculation can't be relied on for which of its orbitals are filled.", "By Löwdin's projections in the DFT code, Ir's d orbitals hold 6.69 electrons, and dxy + dx²−y² − (dxz + dyz)/2 − dz² is +0.10, with z along the axis of Vzz. These counts move charge from anions to cations, so they compare only between sites with like neighbours, and to about 0.03 electron. A positive imbalance makes Vzz more positive, but uneven p orbitals, which aren't counted, often outweigh it.", "The gradient at Ir is less sure than the known error says.", "At Li, O1, O2 and O3, a coarser mesh of k-points may change the gradient by up to a quarter, or by 0.04 × 10²¹ V/m² where it is small.", "The remaining notes are on the crystal's structure and ground state.", "Its Eu has a moment of about 6 μB, which marks it as trivalent, or nearly so. The real trivalent ion has no moment in its ground state, since its orbital moment, which is left out here, cancels its spin. r²SCAN also puts its one empty majority-spin 4f level at or just above the Fermi level, which closes any real gap or makes it far too narrow.", "r²SCAN puts europium's filled 4f states too high, which often closes a gap, and then makes its magnetic order unreliable. In that functional the crystal's electrons nearly fill whole bands, so the real one may well be a semiconductor."]}, "run_times": {"this_property": ["r²SCAN single point with electric field gradients (20 atoms, 768 k-points, spin-polarised): 3.3 min on 16 vCPUs (Intel Xeon).", "r²SCAN single point with electric field gradients on a coarser k-mesh as a check (20 atoms, 378 k-points, spin-polarised): 1.7 min on 16 vCPUs (Intel Xeon).", "r²SCAN single point (20 atoms, 378 k-points, spin-polarised): 2.3 min on 16 vCPUs (AMD EPYC).", "Together these used 1.9 vCPU-hours."]}}